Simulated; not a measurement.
{"formula": "Ag5Rh2F12", "space_group": "C2/m", "property": "Bader charges", "method": {"name": "r²SCAN, with Bader's analysis of the density", "program": "our DFT code", "known_error": "In our tests on over 100 crystals, our DFT code's and VASP's mean charges of an element differed by 0.01 e in the median, and by about 0.3 e at most, in perchlorates, where our DFT code's match a calculation with all the electrons."}, "notes": ["Sites are numbered by element in the order of the structure's list, and are given only where an element's atoms differ by 0.05 e or more.", "A Bader charge is not an oxidation state: in a salt it's usually smaller, and in an alloy it also counts how the atoms share the space.", "Our own script averages the atoms' charges, and gives any maximum of the density on a bond between two like atoms of a non-metal or metalloid to those atoms.", "The remaining notes are on the crystal's structure and ground state.", "r²SCAN can choose the wrong magnetic order, or give one to a crystal that really has none."], "caution": "The crystal's structure or ground state is in some doubt; see the notes after the results.", "structure": {"cell": {"a": 12.935, "b": 6.122, "c": 7.37, "beta": 108.73}, "sites": [["Ag", "2a", 0, 0, 0], ["Ag", "4i", 0.2867, 0, 0.1021], ["Ag", "4i", 0.3029, 0, 0.6932], ["Rh", "4h", 0, 0.2516, 0.5], ["F", "4i", -0.0044, 0, 0.3258], ["F", "4i", 0.4956, 0, 0.3204], ["F", "8j", 0.1301, 0.2346, 0.0536], ["F", "8j", 0.1604, 0.2613, 0.5807]], "relaxed_in": "r²SCAN", "starting_structure": "a calculated one from the Alexandria database"}, "values": {"mean_charges_e": {"Ag": 0.9, "Rh": 1.64, "F": -0.65}, "charges_of_unlike_sites_e": {"Ag1": 1.19, "Ag2": 0.82, "Ag3": 0.85, "F1": -0.59, "F2": -0.6, "F3": -0.7, "F4": -0.66}, "mean_basin_volumes_Å3": {"Ag": 18.3, "Rh": 12.1, "F": 13.2}}, "ground_state": {"method": "r²SCAN", "program": "our DFT code", "energy_above_hull_meV_per_atom": 56, "magnetic_order": "antiferromagnetic"}, "notes_on_the_results": {"notes": ["The remaining notes are on the crystal's structure and ground state.", "Without a U, the gap in r²SCAN of a compound with moments on an open d shell can be several times too narrow."]}, "run_times": {"this_property": ["Our DFT code, r²SCAN single point with Bader charges (38 atoms, 90 k-points, spin-polarised): 2.0 min on 16 vCPUs (AMD EPYC)."]}}